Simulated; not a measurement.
{"formula": "PtAg3", "space_group": "Pm-3m", "property": "phonon-limited electrical resistivity", "method": {"name": "Harmonic phonons and their coupling to the electrons by linear response in r²SCAN, without spin–orbit coupling, and then the Boltzmann equation, whose result our own script scales to the converged plasma energy", "program": "dft", "known_error": "In our tests it gave 0.35 to 1.6 times the measured resistivities of 37 compounds, and typically 0.85 times."}, "notes": ["The mesh of phonons stands for a supercell 12 Å wide. The electrons' smearing of 0.4 eV, with which the phonons were calculated, can hide a weak charge-density wave. For the sums over the Fermi surface, the phonons and their coupling were interpolated onto a much denser mesh.", "The wire is a square one along an edge of the cubic cell, whose walls scatter every electron diffusely. Wires in other directions may differ: in our two tests on cubic metals, they gave up to 7% more in NiAl, and about twice as much in ReO₃.", "Spin–orbit coupling is left out, which may matter with Pt.", "In our tests on 20 superconductors, λ in r²SCAN was typically 1.5 times the value inferred from experiment."], "caution": "Some of these results are doubtful; see the notes after them.", "values": {"resistivity_300K_microohm_cm": 2.6, "resistivity_rise_300K_percent_per_K": 0.35, "resistivity_77K_microohm_cm": 0.49, "resistivity_of_8nm_wire_along_best_of_three_axes_300K_microohm_cm": 17, "current_weighted_mean_free_path_300K_nm": 43, "drude_lifetime_300K_fs": 37, "electronic_thermal_conductivity_by_wiedemann_franz_300K_W_per_m_K": 280, "plasma_energy_eV": 7.1, "root_mean_square_fermi_speed_1e6_m_per_s": 1.01, "states_of_both_spins_at_fermi_level_per_eV_per_atom": 0.32, "electron_phonon_coupling_lambda": 0.12, "transport_electron_phonon_coupling": 0.12, "phonon_energy_below_which_half_of_the_transport_coupling_lies_meV": 13, "phonon_energy_below_which_half_of_the_resistivity_at_77K_lies_meV": 12}, "structure": {"cell": {"a": 4.051}, "sites": [["Pt", "1a", 0, 0, 0], ["Ag", "3c", 0, 0.5, 0.5]], "relaxed_in": "r²SCAN", "starting_structure": "a calculated one from the Materials Project"}, "ground_state": {"method": "r²SCAN", "program": "dft", "energy_above_hull_meV_per_atom": 27, "magnetic_order": "none"}, "notes_on_the_results": {"notes": ["The density of states is averaged over much less than 0.1 eV, and a mean over that range differs from it.", "In μΩ cm, the resistivity is 1207 times the transport coupling, λ_tr, over the square of the plasma energy in eV, times 0.98 for how fully 300 K excites the phonons, and times 0.97 for the rest: the current favours the states that scatter least, and the bands change within kT of the Fermi level. The rise with temperature and the value at 77 K are by Ziman's formula, which at 77 K lay 10 to 80% above the full Boltzmann equation in our tests.", "The mean free path isn't scaled to the converged plasma energy, and its convergence with the mesh for the Fermi surface wasn't checked. With an eighth of the points on the mesh for the Fermi surface, the resistivity comes out 1% higher, and the wire's differs by under 1%. The full mesh's density of states is within 3% of the converged one. The phonons' own mesh wasn't refined. The phonons were calculated directly at none of the wavevectors that would double the primitive cell, so an instability there could be missed."]}, "run_times": {"this_property": ["r²SCAN single point (4 atoms, 128 k-points): 4 s on 4 vCPUs (Intel Xeon).", "r²SCAN relaxation, 2 runs (4 atoms): 8 s (9×9×9 k-mesh, 4 steps) and 30 s (3,456 k-points, 3 steps) on 4 vCPUs (Intel Xeon).", "r²SCAN DFPT electron–phonon coupling with its ground state, Boltzmann resistivity and Eliashberg equations (4 atoms, 9×9×9 k-mesh, 3×3×3 q-mesh, 24×24×24 fine k- and q-mesh): 2.0 min on 16 vCPUs (AMD EPYC).", "Together these used 34 vCPU-minutes."]}}